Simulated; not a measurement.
{"formula": "RbSbF6", "space_group": "R-3", "property": "band gap", "method": {"name": "HSE06, without phonons or spin–orbit coupling, but for the values that name the coupling", "program": "our DFT code"}, "notes": ["The change that spin–orbit coupling makes to the gap is from HSE06 made self-consistent with it.", "Coordinates of k are in the reciprocal axes of the conventional cell."], "structure": {"cell": {"a": 7.616, "c": 7.703}, "sites": [["Rb", "3a", 0, 0, 0], ["Sb", "3b", 0, 0, 0.5], ["F", "18f", 0.0585, 0.2236, 0.6454]], "relaxed_in": "r²SCAN", "starting_structure": "a calculated one from the Materials Project"}, "values": {"band_gap_eV": 7.75, "gap_type": "indirect, but nearly direct", "valence_top_at": "zone-boundary point k = (0.5, 0, 0.5)", "conduction_bottom_at": "Γ", "least_direct_gap_eV": 7.77, "least_direct_gap_at": "Γ", "band_gap_with_spin_orbit_eV": 7.75, "least_direct_gap_with_spin_orbit_eV": 7.77}, "ground_state": {"method": "r²SCAN", "program": "our DFT code", "energy_above_hull_meV_per_atom": 0, "band_gap_eV": 6.27, "band_gap_with_spin_orbit_eV": 6.28, "magnetic_order": "none"}, "repeats": [{"of": "relaxation and ground state", "report": ["VASP relaxed RbSbF₆ again in r²SCAN, from our DFT code's structure but with its own starting spins, with VASP's own PAW files and energies of the elements. Our DFT code's values are in brackets.", "It has space group R-3, with a = 7.626 Å (7.616 Å), c = 7.712 Å (7.703 Å), and no atom shifted by more than 0.003 Å within the cell.", "Formation energy: −2.787 eV per atom (−2.789).", "Volume: 16.18 Å³ per atom (16.12).", "Gap in HSE06: 7.70 eV (7.75).", "Gap in r²SCAN: 6.21 eV (6.27).", "For the gap, VASP ran HSE06 on a coarse k-mesh. Its gap is corrected by the change in our DFT code's from that mesh to the ground state's, which is under 0.01 eV."], "run_times": {"this_calculation": ["The learned potential PET-OMat, finite-difference Hessian to precondition DFT's relaxation (8 atoms): 12 s on 4 vCPUs (Intel Xeon).", "Our DFT code, HSE06 single point with band energies (8 atoms, 3×3×3 k-mesh, bands at 2 k-points): 8 s on 16 vCPUs (AMD EPYC)."]}}], "notes_on_the_results": {"on_the_method": {"known_error": "In our tests on 19 halides to which it gave over 6 eV, HSE06 was 2 eV narrower than the measured gap on average."}}, "run_times": {"this_property": ["Our DFT code, HSE06 single point with band energies, 2 runs (8 atoms, 54 k-points): 9 s (bands at 3 k-points) and 9 s (bands at 1 k-point) on 16 vCPUs (AMD EPYC).", "Our DFT code, HSE06+SOC single point with band energies (8 atoms, 54 k-points, bands at 1 k-point): 42 s on 16 vCPUs (AMD EPYC).", "Together these used 16 vCPU-minutes."]}}